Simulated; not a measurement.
{"formula": "HgBeSe2", "space_group": "I-42d", "property": "point defect", "of": {"defect": "Al on Be's site"}, "method": {"name": "r²SCAN supercell at one k-point, searched from several starting structures in PBEsol, corrected for its size, and set against HSE06's band edges", "program": "VASP 6.6.1, with our DFT code for the band edges and the permittivity, and pydefect 0.10.1 for the correction"}, "notes": ["Charges from +1 to −1 were calculated, in a supercell of 48 atoms whose images lie 10.6 Å apart. There, at one mean-value k-point, away from Γ, VASP relaxed nine defect structures with PBEsol, and then, with r²SCAN, the best at each charge that the defect held. A relaxation stops, often at its first step in the second functional, once it is predicted to gain under 4 meV more in the first or 8 meV in the second, and that gain is counted. One that runs out of steps may have up to 50 meV left. The size correction (after Kumagai and Oba) uses a static permittivity of 14.3 to 17.9 by axis.", "Only the nearest neighbours are listed, so longer bonds may be left out.", "The remaining notes are on the crystal's structure and ground state.", "The gap in r²SCAN is typically 20 to 30% too narrow, by our tests."], "caution": "Some of these results are doubtful; see the notes after them.", "structure": {"cell": {"a": 5.743, "c": 10.849}, "sites": [["Hg", "4a", 0, 0, 0], ["Be", "4b", 0, 0, 0.5], ["Se", "8d", 0.3128, 0.25, 0.125]], "relaxed_in": "r²SCAN", "starting_structure": "a calculated one from the Alexandria database"}, "values": {"host_band_gap_eV": 1.86, "stable_charges": [1, 0], "transition_levels": [{"charges": "+1/0", "above_valence_band_eV": 1.85, "below_conduction_band_eV": 0.01, "kind": "shallow donor"}], "formation_energy_with_fermi_level_at_valence_band_top_eV": {"+1": -0.99, "0": 0.86}, "formation_energy_with_fermi_level_in_mid_gap_eV": -0.06, "growth_for_these_energies": {"favours_the_defect": "most", "chemical_potentials_from_elements_at_0_K_eV": {"Al": -1.86, "Be": -1.35}, "in_equilibrium_with": ["the phases into which the crystal would decompose, in its place", "elemental Hg", "solid BeSe from the Materials Project", "solid HgSe from the Materials Project", "solid HgAl₂Se₄ from the Materials Project"]}}, "ground_state": {"method": "r²SCAN", "program": "our DFT code", "energy_above_hull_meV_per_atom": 30, "magnetic_order": "none"}, "notes_on_the_results": {"notes": ["Aligned by the mean electrostatic potential, HSE06's valence-band top lies 0.29 eV below r²SCAN's, and its conduction-band bottom 0.18 eV above r²SCAN's, whose gap is 1.38 eV with the supercell's settings. These values leave out spin–orbit coupling, which narrows the ground state's gap by 0.08 eV. Unless it is said below, a deep level stays put while those edges move, so its depth changes by that edge's shift.", "The level (+1/0) is shallow: no deeper state of its electron was found by a search that began in PBEsol, and a hydrogen-like model with a calculated band mass of 0.16 free-electron masses binds it by under 0.01 eV.", "At a charge of +1, it has 4 Se at 2.37 Å, where Be had 4 Se at 2.25 Å.", "These energies put the crystal 30 meV per atom above its competing phases of other formulas, which is within the functional's error, so it is taken as level with them, which narrows the chemical potentials' range or fixes them.", "At a charge of −1 the extra electrons spread widely from each of the search's usual starting structures that settled in PBEsol, whose conduction band lies too low. So three distorted starting structures were relaxed again at a k-point where that band lies 0.38 eV higher. The lowest structure that kept those electrons localised was relaxed in r²SCAN at the usual k-point, and kept them there too.", "With the Fermi level at the valence-band top, the formation energy is 3.58 eV at a charge of −1. By these runs that charge is never stable, and in a larger cell the defect may not keep it.", "With the Fermi level less than 0.99 eV above the valence-band top its energy is below zero, so it would form until it had pushed the Fermi level back."], "on_the_method": {"known_error": "Twenty donors' levels were 0.15 eV from measured ones on average, but the seven deeper than 0.1 eV were 0.4 off and the worst 1.4; formation energies were 0.5 eV off for Schottky and Frenkel pairs, nearly all in halides, and a like calculation of neutral oxygen vacancies was 0.8 eV off."}}, "run_times": {"this_property": ["Our DFT code, r²SCAN single point (8 atoms, 75 k-points): 6 s on 4 vCPUs (AMD EPYC).", "Our DFT code, HSE06 single point with band energies (8 atoms, 75 k-points, bands at 1 k-point): 32 s on 16 vCPUs (AMD EPYC).", "Our DFT code, r²SCAN single point with band energies (8 atoms, 5×5×5 k-mesh, bands at 4 k-points): 8 s on 4 vCPUs (AMD EPYC).", "Our DFT code, r²SCAN DFPT Γ-point phonons, permittivity and Born charges with their ground state (8 atoms, 147 k-points, further k-points of its own for the field's response): 46 s on 16 vCPUs (AMD EPYC).", "pydefect, finite-size charge corrections, 9 runs: 1 to 3 s each on 4 vCPUs, summing to 18 s.", "Its runs, timed or not, include those on the perfect crystal, and any on an element, but not those behind its hull of competing phases."]}}